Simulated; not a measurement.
{"property": "XPS core-level shifts at a defect", "host": "α-Al₂O₃", "formula": "Al2O3", "space_group": "R-3c", "defect": "Mg on a site of Al next to a vacancy of O", "symbol": "Mg_Al–v_O(+1)", "charge": 1, "series": ["Core-level shifts of Mg in α-Al₂O₃", "Core-level shifts of the host's atoms around a guest on a site of Al next to a vacancy of O in α-Al₂O₃"], "method": "Every value is calculated by DFT, and not measured, in the plane-wave PAW program VASP 6.6.1. The cell has 190 sites, on a lattice from r²SCAN in our DFT code, with one mean-value k-point, a cutoff of 410 eV and the PAW files Al_GW, Mg_GW and O. The start is the lowest state of this charge in an earlier search of many sites, shapes and spins, in r²SCAN and HSE06. Its relaxation is in the meta-GGA r²SCAN, as a closed shell. That state's bonds, charges and core levels are used to choose at most three atoms, within 5.5 Å of the defect. On that structure, r²SCAN, the screened hybrid HSE06 and the GGA PBEsol give each one's binding energy as the difference of two total energies (ΔSCF), without and with a whole core hole. Its electron leaves the cell, the valence electrons relax, and the atoms and the other core electrons are held. The hole has no spin, and there is no spin–orbit coupling. Such an energy holds a constant of the PAW file, so only its shift is given, from a reference in the same supercell. Our own code aligns each cell with the perfect one by its far atoms' core levels, and takes out the potential of a charged defect's images, as Kumagai and Oba's point charges (Phys. Rev. B 89, 195205) in the crystal's calculated static permittivity. Bader charges are from critic2, with the smooth valence density summed in the whole density's basins, so they can differ from all-electron ones. The warm-ups start from neutral atoms' density, which in a charged cell draws a harmless warning from VASP's mixer (BRMIX).", "definitions": "A positive shift is to a higher binding energy. It's that between two peaks of one sample, with one Fermi level, in the limit of few defects. A defect that moves the Fermi level also moves all the peaks together, which isn't counted. A charged defect's own potential is counted, with no screening by free carriers or by a nearby defect of the other sign. The initial-state part is from the Kohn–Sham core level in the ground state, and the screening part is the rest, which is negative where the electrons screen the hole better than at the reference. The final state is the one that an SCF with a closed shell reached, and there are no satellites, widths or intensities. Few atoms lie beside a dilute defect, so a shift doesn't show that its peak could be seen. A small v is a vacancy.", "lab_check": "This method missed its lab check, whose mark was a mean miss of 25%. On 36 shifts of a host's atom with one or two known bonds changed, r²SCAN's mean miss was 0.63 eV, or 56% of the measured shifts' mean size (59% in HSE06 and 52% in PBEsol). Of the 34 that were measured at 0.3 eV or more, it gave 33 the right sign and 1 almost no shift, but it gave the smaller shift of Si–H in silicon the wrong sign. All are lines of O, C, Si, Ge or As, so no metal's line was checked, and none was measured at a lone defect in a bulk crystal. They are of the same bond at a surface, at an interface or in a film, where its strain, screening and charge differ. Our shift was too large in 13 of the 14 where our defect was charged (mostly O–H), and too small in 15 of the 22 where it was neutral. On 6 shifts between two forms of a guest, mostly in heavily doped or implanted samples, r²SCAN's mean miss was 2.55 eV (89%), with every sign right. Most of that miss is from two shifts in SiO₂ between forms of opposite charge, which it made about 2.5 times too large.", "known_error": "In our tests in r²SCAN, a cell about twice as large moved 35 shifts at 16 charged defects by a mean 0.02 eV (1.5% of their mean size) and at most 0.08, and 12 shifts at 6 neutral ones by a mean 0.04 eV (6%) and at most 0.15, at a deep defect in silicon. A cutoff of 600 eV with harder PAW files for the light elements moved 20 shifts by a mean 0.01 eV (0.7%). Like atoms' core levels in the perfect cells differ by up to 0.04 eV, and mostly by under 0.01, so a shift of under 0.1 eV means little. Searching 61 defects again, with three times the random moves, found a lower state at 7 of their 183 stable charges (4%).", "notes": ["In our test on one pair of gas molecules, the frozen core of this PAW file for Mg made the Mg 2p shift 13% larger than all-electron ΔSCF's in PySCF.", "In our tests on a few gas molecules, the frozen core of this PAW file for Al put two Al 2p shifts a mean 0.15 eV (12%) off all-electron ΔSCF's in PySCF."], "lines": [{"line": "Mg 2p", "atom": "Mg1", "which": "the defect's own Mg", "neighbours_in_r²SCAN": "5 O at 1.91 to 2.06 Å", "Bader_charge_in_r²SCAN_e": 1.65, "against": "the line of Mg_Al(-1) in the same crystal", "shift_eV": {"r²SCAN": 1.41, "HSE06": 1.44, "PBEsol": 1.37}, "agreement_between_methods": "The three methods agree on the sign. They span 0.07 eV, or 5% of their mean size.", "parts_in_r²SCAN_eV": {"initial_state": 1.42, "screening": -0.01}, "alignment_and_images_included_in_r²SCAN_eV": 0.64, "reference_sites_in_r²SCAN": [{"neighbours": "6 O at 1.95 to 2.09 Å", "Bader_charge_e": 1.66}]}, {"line": "O 1s", "atom": "O2", "which": "the O whose bonds the defect changes most, or one of several such, which is on or near a site of its own, 1.9 Å from the nearest part of the defect", "neighbours_in_r²SCAN": "3 Al at 1.80 to 1.95 Å and 1 Mg at 1.91 Å", "Bader_charge_in_r²SCAN_e": -1.65, "against": "the line of O in the perfect crystal", "shift_eV": {"r²SCAN": -0.17, "HSE06": -0.16, "PBEsol": -0.15}, "agreement_between_methods": "The three methods agree on the sign. They span 0.02 eV, or 13% of their mean size.", "parts_in_r²SCAN_eV": {"initial_state": -0.25, "screening": 0.08}, "alignment_and_images_included_in_r²SCAN_eV": 0.26, "reference_sites_in_r²SCAN": [{"neighbours": "4 Al at 1.86 to 1.97 Å", "Bader_charge_e": -1.67}]}, {"line": "Al 2p", "atom": "Al8", "which": "the Al whose bonds the defect changes most, or one of several such, which is on or near a site of its own, 2.2 Å from the nearest part of the defect", "neighbours_in_r²SCAN": "5 O at 1.78 to 1.94 Å", "Bader_charge_in_r²SCAN_e": 2.47, "against": "the line of Al in the perfect crystal", "shift_eV": {"r²SCAN": 0.72, "HSE06": 0.76, "PBEsol": 0.71}, "agreement_between_methods": "The three methods agree on the sign. They span 0.05 eV, or 7% of their mean size.", "parts_in_r²SCAN_eV": {"initial_state": 0.74, "screening": -0.02}, "alignment_and_images_included_in_r²SCAN_eV": 0.26, "reference_sites_in_r²SCAN": [{"neighbours": "6 O at 1.86 to 1.97 Å", "Bader_charge_e": 2.51}]}], "structure_in_r²SCAN": {"shape": "One Mg lies on a 6-fold site of Al, with 5 O at 1.91 to 2.06 Å. A 4-fold site of O is empty, 1.99 Å from the Mg.", "largest_force_eV_per_Å": 0.01, "triplet_above_the_closed_shell_at_this_structure_and_k_point_eV": 4.36, "nearest_and_most_shifted_atoms": {"columns": "atom, x, y and z (Å from the defect's middle), Bader charge (e), and initial-state shift (eV; Al 2p, Mg 2p and O 1s) from its own site in the perfect crystal, or for one of the defect's own atoms from its reference", "rows": ["Mg1 0.498 0.746 -0.436 +1.65 +1.42", "O2 -0.334 2.214 0.463 -1.65 -0.25", "O3 2.168 0.486 0.477 -1.65 -0.18", "O4 1.157 1.969 -1.820 -1.65 -0.20", "O5 1.159 -0.664 -1.736 -1.66 +0.03", "O6 -1.080 0.591 -1.749 -1.66 +0.23", "Al7 -2.089 -0.751 1.871 +2.48 +0.70", "Al8 0.576 -2.327 1.435 +2.47 +0.74", "Al9 -2.092 -0.725 -1.045 +2.48 +0.55", "O10 -2.582 0.463 0.419 -1.68 +0.91", "O11 -2.590 -1.943 0.441 -1.68 +0.91", "O12 -1.008 -2.097 2.537 -1.68 +0.90", "Al13 0.429 0.632 -3.042 +2.51 +0.17", "O14 -1.188 0.683 2.532 -1.67 +0.64", "O15 -1.198 -2.183 -1.673 -1.67 +0.61", "O16 1.137 -0.889 2.550 -1.68 +0.76", "O17 1.167 -3.466 2.670 -1.67 +0.68"]}, "references": {"Mg_Al(-1)": "One Mg lies on a 6-fold site of Al, with 6 O at 1.95 to 2.09 Å."}, "primitive_cell_Å": ["-4.7596 0.0000 0.0000", "2.3798 -4.1219 0.0000", "-2.3798 1.3740 4.3321"], "supercell_matrix": [[-2, -3, -1], [0, 2, -1], [3, 0, -1]], "nearest_image_Å": 12.7}, "run_times": ["r²SCAN relaxation in VASP, with core levels and a triplet's single point, 2 runs (189 to 190 atoms): 573 to 739 s each on 16 vCPUs (AMD EPYC, Intel Xeon).", "r²SCAN relaxation of the perfect cell in VASP, with core levels and Bader charges (190 atoms): 284 s on 16 vCPUs (AMD EPYC).", "r²SCAN single point in VASP, and its Bader charges in critic2, 3 runs (189 to 190 atoms): 188 to 232 s each on 16 vCPUs (AMD EPYC, Intel Xeon).", "r²SCAN single points without a core hole and with each, in VASP, from a semilocal warm-up, 4 runs (189 to 190 atoms): 305 to 1,781 s each on 16 vCPUs (AMD EPYC, Intel Xeon).", "HSE06 single point without a core hole, in VASP, from a semilocal warm-up, 3 runs (189 to 190 atoms): 979 to 1,522 s each on 16 vCPUs (AMD EPYC).", "HSE06 single point with a core hole, in VASP, from a semilocal warm-up, 6 runs (189 to 190 atoms): 858 to 1,271 s each on 16 vCPUs (AMD EPYC, Intel Xeon).", "PBEsol single points without a core hole and with each, in VASP, from a semilocal warm-up, 4 runs (189 to 190 atoms): 177 to 283 s each on 16 vCPUs (AMD EPYC).", "PBEsol single point without a core hole, in VASP, from a semilocal warm-up (190 atoms): 63 s on 16 vCPUs (Intel Xeon)."]}